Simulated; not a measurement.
{"formula": "CaAl4O7", "space_group": "C2/c", "property": "point defect", "of": {"defect": "Al on Ca's site"}, "method": {"name": "DD-RSH-CAM supercell at one k-point, with the atoms held where r²SCAN left them after a search in PBEsol, and corrected for its size", "program": "VASP 6.6.1, with our DFT code for the band gap and the permittivities, and pydefect 0.10.1 for the correction", "known_error": "This sort of defect wasn't checked systematically, but donors' levels deeper than 0.1 eV were 0.4 eV from measured ones on average, and anion vacancies' 0.2 eV."}, "notes": ["Charges from +1 to −1 were calculated, in a supercell of 96 atoms whose images lie 10.4 Å apart. There, at one mean-value k-point, away from Γ, VASP relaxed nine defect structures with PBEsol, and then, with r²SCAN, the best at each charge that the defect held. A relaxation stops, often at its first step in the second functional, once it is predicted to gain under 4 meV more in the first or 8 meV in the second, and that gain is counted. One that runs out of steps may have up to 50 meV left. The size correction (after Kumagai and Oba) uses a static permittivity of 6.2 to 13.5 by axis.", "VASP then ran DD-RSH-CAM on four of the defect's structures and on the perfect cell, with the atoms held. Those are the states that were stable in r²SCAN or might become so, and the hybrid hasn't tested any other charge. The valence-band top is the perfect cell's highest level, moved by r²SCAN's step from its k-point to the true top, and the gap of 8.3 eV is DD-RSH-CAM's by our DFT code. DD-RSH-CAM's share of exact exchange falls from 100% at short range to 37% at long range, which is the inverse of the crystal's electronic permittivity, and is half way between at 0.3 Å.", "In our tests on nine oxides of Zn, Cd or main-group metals, DD-RSH-CAM's gap was always wider than the measured one, by 0.7 eV on average. So this gap may be too wide, and levels may lie nearer one edge or both than is given.", "The remaining notes are on the crystal's structure and ground state.", "The gap in r²SCAN is typically 20 to 30% too narrow, by our tests."], "caution": "Some of these results are doubtful; see the notes after them.", "structure": {"cell": {"a": 12.855, "b": 8.876, "c": 5.449, "beta": 106.51}, "sites": [["Ca", "4e", 0, 0.1937, 0.25], ["Al", "8f", 0.1204, 0.4405, 0.7442], ["Al", "8f", 0.1632, 0.0861, 0.8038], ["O", "4e", 0, 0.4681, 0.25], ["O", "8f", 0.1152, 0.0532, 0.0689], ["O", "8f", 0.1185, 0.2549, 0.6489], ["O", "8f", 0.1929, 0.4436, 0.0808]], "relaxed_in": "r²SCAN", "starting_structure": "a measured one from the Crystallography Open Database"}, "values": {"host_band_gap_eV": 8.29, "stable_charges": [1, -1], "further_charges_may_be_stable": true, "transition_levels": [{"charges": "+1/-1", "above_valence_band_eV": 6.63, "below_conduction_band_eV": 1.65}]}, "ground_state": {"method": "r²SCAN", "program": "our DFT code", "energy_above_hull_meV_per_atom": 3, "magnetic_order": "none"}, "notes_on_the_results": {"notes": ["As the Fermi level rises through the gap, the defect's charge goes from +1 to −1. (+1/−1) lies 6.63 eV above the valence-band top and 1.65 eV below the conduction-band bottom. It takes more than one electron at once, but there the charge 0 lies 0.07 eV higher, so near that a negative U isn't shown.", "Counting from the valence-band top, the study from r²SCAN's energies, in HSE06's gap of 5.8 eV, has (+1/0) at 4.70 eV. That puts (+1/0) 1.13 eV below HSE06's conduction-band bottom. That study's energy at a charge of 0 isn't plain r²SCAN's, whose self-interaction tends to spread a carrier. The trapped electron's energy is taken from its orbital, as calculated in the same structure without that carrier. Not all of that study's levels are settled.", "At a charge of +1, it has 5 O at 1.99 to 2.01 Å, where Ca had 5 O at 2.34 to 2.44 Å. At a charge of −1, it has 2 O at 1.96 to 2.19 Å, where Ca had 5 O at 2.34 to 2.44 Å (of which 3 O are now 2.66 to 2.85 Å away), and lies 0.4 Å off the site.", "With self-interaction taken out, the study in r²SCAN traps an electron 1.13 eV from the conduction-band bottom, at a charge of 0. Methods can differ by half an eV or more on such a carrier, even on one structure.", "Places off the site weren't searched at a charge of +1, and so small an ion may lie lower at one. Only the nearest neighbours are listed, so longer bonds may be left out.", "No starting structure put a second electron into the first one's distortion, so a state with two may lie lower than any here, which would deepen its level or add one."]}, "run_times": {"this_property": ["Our DFT code, r²SCAN DFPT permittivity and Born charges with their ground state (24 atoms, 36 k-points, further k-points of its own for the field's response): 15 s on 16 vCPUs (AMD EPYC).", "Our DFT code, RPA@r²SCAN dielectric matrix at one q-point with its ground state (24 atoms, 2 k-points, 1,243 empty bands, 150 eV screening cutoff): 21 s on 16 vCPUs (AMD EPYC).", "Our DFT code, DD-RSH-CAM single point (24 atoms, 30 k-points): 73 s on 16 vCPUs (AMD EPYC).", "Our DFT code, r²SCAN single point (24 atoms, 36 k-points): 13 s on 4 vCPUs (AMD EPYC).", "Our DFT code, HSE06 single point (24 atoms, 30 k-points): 58 s on 16 vCPUs (AMD EPYC).", "Our DFT code, r²SCAN single point with band energies (24 atoms, 60 k-points, bands at 4 k-points): 16 s on 4 vCPUs (AMD EPYC).", "Our DFT code, r²SCAN DFPT Γ-point phonons, permittivity and Born charges with their ground state (24 atoms, 36 k-points, further k-points of its own for the field's response): 36 s on 16 vCPUs (AMD EPYC).", "pydefect, finite-size charge corrections, 13 runs: 2 to 5 s each on 4 vCPUs (AMD EPYC), summing to 34 s.", "Its runs, timed or not, include those on the perfect crystal, and the semilocal search for the defect's structures."]}}